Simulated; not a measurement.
{"formula": "ScTaFeRu", "space_group": "P4mm", "property": "magnetocrystalline anisotropy and orbital moments", "method": {"name": "r²SCAN with spin–orbit coupling, in the projected form, by second variation, summed by tetrahedra", "program": "dft", "known_error": "On 20 ferromagnetic metals in our tests, given their measured structures and orders, it had the measured easy direction for 16 and the anisotropy constant within a factor of two for 10, but another order can reverse its sign. r²SCAN has no unique form for spins that can tilt. On 60 random magnets with small cells, in the DFT code but with smearing, older PAW data and coarser k-meshes, the spin–orbit part in its multicollinear form, which we trust less, differed from the projected form's by a median of 21%, and had the other sign for 6. In the projected form, second variation came within 10% of self-consistent runs for 56 of the 58 of those that had both."}, "notes": ["With so heavy an element, second variation can be a third off a self-consistent result.", "The anisotropy is for 0 K, and includes the dipolar energy. We haven't tested the orbital moments against measurements.", "The remaining notes are on the crystal's structure and ground state.", "r²SCAN puts the magnetic metals Cr, Fe and Co too low in energy beside many of their compounds, so one that has been made can seem unstable, most of all where that element is among its competing phases.", "r²SCAN can give a metal moments that are too large, or that the real one lacks, and can choose the wrong order."], "caution": "The crystal's structure or ground state is in some doubt; see the notes after the results.", "values": {"anisotropy_constant_MJ_per_m3": 0.17, "anisotropy_energy_meV_per_magnetic_atom": 0.066, "easy_axis": "c", "direction_is_clear_of_the_k_point_error": true, "orbital_moments_μB": {"spins along c": {"Sc": 0.002, "Ta": -0.006, "Fe": 0.019, "Ru": 0.005}, "spins along [110]": {"Sc": -0.004, "Ta": -0.013, "Fe": 0.014, "Ru": -0.001}}}, "structure": {"cell": {"a": 3.127, "c": 6.299}, "sites": [["Sc", "1a", 0, 0, 0], ["Ta", "1a", 0, 0, 0.4865], ["Fe", "1b", 0.5, 0.5, 0.2655], ["Ru", "1b", 0.5, 0.5, 0.732]], "relaxed_in": "r²SCAN", "starting_structure": "a calculated one from the Alexandria database"}, "ground_state": {"method": "r²SCAN", "program": "dft", "energy_above_hull_meV_per_atom": 58, "magnetic_order": "antiferromagnetic", "kind_of_order_is_decided_in_this_method": false}, "notes_on_the_results": {"notes": ["In the calculated order, spins are parallel out to 6.25 Å, and opposed in all of the Fe–Fe pairs at 6.30 Å and in none at 6.99 Å. The real crystal's pattern can be another.", "Spin–orbit coupling is added to the collinear state by second variation. In r²SCAN the spin moments within atomic spheres are Sc ±0.14, Ta ±0.17, Fe ±1.14, Ru ±0.05 μB.", "The easy axis is c. Spins at right angles to it, along [110], cost 0.066 meV per magnetic atom more, so K = 0.173 MJ/m³, to within about 0.054 from the k-points and how they are summed.", "In meV per magnetic atom, the energy along [110] less that along c is made of +0.113 from spin–orbit coupling in second variation with smearing, −0.041 from removing the smearing and −0.005 from the dipolar fields between the atoms (without a sample's shape). Half the change in each element's spin–orbit energy is Sc −0.023, Ta +0.103, Fe −0.002, Ru +0.028. That splits what two elements cause together equally between them, and would add up to the first part if second order were exact.", "Orbital moments are means over a site's atoms, projected on orthogonalised (Löwdin) atomic orbitals, in second variation, and positive where parallel to the atom's spin.", "The dipolar part is summed over the spin density of the run without spin–orbit coupling. It leaves out each atom's field on itself, taking an atom to be all the points that lie nearest to it. With touching spheres as the atoms, it would be −0.004 meV per magnetic atom, in place of −0.005.", "In its projected form, r²SCAN sees the spin density only along the direction that is being tested, so a tilt of the spins away from that direction has no exchange field.", "The finest k-mesh has 2,304 points. The directions' energies are summed on it by tetrahedra, which have no smearing but converge more slowly with the k-mesh. The density, the spin and orbital moments and the elements' shares have a Gaussian smearing of 0.1 eV. The PAW data and the cutoff, of 561 eV, are the defaults of the DFT code.", "The remaining notes are on the crystal's structure and ground state.", "The magnetic order is undecided, since the lowest states are too close to rank with confidence."]}, "run_times": {"this_property": ["r²SCAN single point (8 atoms, 288 k-points, spin-polarised): 22 s on 4 vCPUs (Intel Xeon).", "NumPy and SciPy, dipolar sum over the spin density: 2 s on 4 vCPUs (Intel Xeon).", "r²SCAN single point with force-theorem magnetic anisotropy, continued from the converged state (8 atoms, 288 k-points, 2,304-point k-mesh for the non-self-consistent bands, spin-polarised): 4.5 min on 4 vCPUs (Intel Xeon).", "Together these used 20 vCPU-minutes."]}}